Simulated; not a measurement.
{"formula": "RbZnMoF6", "space_group": "Imma", "property": "refractive index and optical absorption", "method": {"name": "r²SCAN+U by independent particles, moved to HSE06's gap, without excitons, local fields, phonons or spin–orbit coupling", "program": "dft", "known_error": "We have no test on magnets, and in our tests on 54 other crystals with direct gaps over 1.2 eV, it missed the refractive index measured below the gap by 3% on average."}, "notes": ["In a magnet one shift for all transitions is crude, and those within an ion's own shell, which colour many such crystals, are missing.", "The onsets share the error of HSE06's gap. In our one test on a magnet of a 4d or 5d metal HSE06's gap was about 2 eV wider than the measured one, and in 44 magnetic insulators of 3d metals it missed by 0.7 eV on average.", "The remaining notes are on the crystal's structure and ground state.", "The gap in r²SCAN+U may be too narrow, but a U on Mo or W can also open a gap in a crystal that is really a metal.", "r²SCAN+U can choose the wrong magnetic order, or give one to a crystal that really has none."], "caution": "The crystal's structure or ground state is in some doubt; see the notes after the results.", "structure": {"cell": {"a": 7.384, "b": 7.574, "c": 10.726}, "sites": [["Rb", "4e", 0, 0.25, 0.573], ["Zn", "4c", 0.25, 0.25, 0.25], ["Mo", "4a", 0, 0, 0], ["F", "4e", 0, 0.25, 0.3054], ["F", "4e", 0, 0.25, 0.9193], ["F", "16j", 0.2113, 0.0577, 0.1176]], "relaxed_in": "r²SCAN+U (U = 2.7 eV on Mo)", "starting_structure": "a calculated one from the Alexandria database"}, "values": {"refractive_index_at_long_wavelengths": 1.5, "electronic_permittivity": 2.26, "refractive_index_at_589_nm": 1.52, "refractive_index_at_589_nm_by_polarisation": {"along a": 1.53, "along b": 1.51, "along c": 1.51}, "birefringence_at_long_wavelengths": 0.019, "birefringence_at_589_nm": 0.02, "abbe_number": 58, "onset_of_direct_absorption_at_1_per_μm_eV": 5.03, "onset_above_band_gap_eV": 1.27, "onset_of_direct_absorption_at_10_per_μm_eV": 7.4, "direct_absorption_at_589_nm_per_μm": 0, "efficiency_of_an_ideal_solar_cell_0.5_μm_thick_by_direct_absorption_percent": 0.0}, "ground_state": {"method": "r²SCAN+U", "program": "dft", "energy_above_hull_meV_per_atom": 5, "magnetic_order": "ferromagnetic", "kind_of_order_is_decided_in_this_method": false}, "notes_on_the_results": {"notes": ["Every transition is moved up by 0.14 eV, which makes the least direct gap 3.84 eV, as in HSE06. The band gap in HSE06 is 3.75 eV, and without a phonon or the flip of a spin nothing is absorbed between the two.", "The transition across r²SCAN+U's least direct gap, at Γ, is forbidden or nearly so: its Kane energy 2|p|²/m is under 0.01 eV. No transition at that point up to 3.0 eV higher has a mean Kane energy of 1 eV.", "Direct absorption that is under 1 per μm, but can still matter in a thick piece, begins at the least direct gap of 3.84 eV.", "Some polarisation reaches 1 per μm at 4.68 eV, and at 6.51 eV all of them do, a spread of 1.83 eV. By axis, it is first reached at 5.68 eV along a, 4.68 eV along b and 6.51 eV along c. In between, the strongest absorption falls back to 1.5 per μm, at 6.50 eV.", "Up to 11 eV, the mean ε₂, smoothed by 0.1 eV, has peaks of 1.9 at 9.0 eV and 1.9 at 10.1 eV.", "The remaining notes are on the crystal's structure and ground state.", "The magnetic order is undecided, since the lowest states are too close to rank with confidence.", "The gap depends on the order: in r²SCAN+U and on the same k-points, another state, with opposed spins and no net moment, has a gap that is 0.29 eV wider."]}, "run_times": {"this_property": ["HSE06 single point with band energies (18 atoms, 16 k-points, bands at 3 k-points, spin-polarised): 36 s on 16 vCPUs (Intel Xeon).", "PBEsol+U single point (18 atoms, 2×2×2 k-mesh, spin-polarised): 5 s on 4 vCPUs (AMD EPYC).", "HSE06 single point (18 atoms, 16 k-points, spin-polarised): 11 s on 16 vCPUs (AMD EPYC).", "r²SCAN+U single point with independent-particle optics (18 atoms, 128 k-points, 151 bands, k·p interpolation between the k-points, spin-polarised): 57 s on 16 vCPUs (Intel Xeon).", "r²SCAN+U single point with independent-particle optics (18 atoms, 128 k-points, 1 k-point for the optics, 44 empty bands, spin-polarised): 16 s on 16 vCPUs (AMD EPYC).", "Together these used 32 vCPU-minutes."]}}